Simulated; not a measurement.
{"formula": "Ag3VO4", "space_group": "C2/c", "property": "relaxed structure and ground state", "method": {"name": "SCAN", "program": "VASP 6.6.1", "in_general": "The crystal is relaxed with density functional theory in VASP, a plane-wave PAW code, using SCAN, a meta-GGA functional, with spin. DFT starts from a learned potential's guess (PET-MAD or PET-OMat) where that lies near the starting structure, and from the starting structure too where the guess goes far. A few collinear magnetic orders are tried wherever a moment survives, and the relaxation keeps the starting symmetry unless such an order lowers it. All this is at 0 K, for perfectly ordered crystals, without zero-point energy, spin–orbit coupling, a Hubbard U or long-range dispersion forces. VASP gives the energies, forces and stresses, and our own optimiser moves the atoms and the cell, with the stress corrected for the finite cutoff."}, "structure": {"cell": {"a": 10.029, "b": 4.985, "c": 10.159, "beta": 115.69}, "sites": [["Ag", "4a", 0, 0, 0], ["Ag", "8f", 0.2383, 0.4521, 0.0946], ["V", "4e", 0, 0.5375, 0.25], ["O", "8f", 0.094, 0.3345, 0.3981], ["O", "8f", 0.1209, 0.2637, 0.7119]], "relaxed_in": "SCAN", "starting_structure": "a measured one from the Crystallography Open Database", "before_relaxation": {"space_group": "C2/c", "cell": {"a": 10.177, "b": 4.979, "c": 10.215, "beta": 115.69}, "sites": [["Ag", "4a", 0, 0, 0], ["Ag", "8f", 0.2398, 0.4592, 0.0977], ["V", "4e", 0, 0.5362, 0.25], ["O", "8f", 0.0936, 0.3343, 0.3973], ["O", "8f", 0.1185, 0.2639, 0.7107]]}}, "values": {"volume_Å3_per_atom": 14.3, "density_g_per_cm3": 6.36, "formation_energy_eV_per_atom": -1.267, "band_gap_eV": 1.1, "least_direct_gap_eV": 1.41, "magnetic_order": "none"}, "measured": ["Measured at 100 K: a = 10.177 Å, b = 4.979 Å, c = 10.215 Å and β = 115.69° (Cloet et al., Chemistry of Materials, 2012; COD 4001677). The relaxed volume is 1.9% smaller. In the measured cell, the relaxed fractional coordinates put every atom within 0.05 Å of its measured place."], "notes_on_the_results": {"notes": ["Relaxed Ag₃VO₄: space group C2/c, 16 atoms in the primitive cell, 14.30 Å³ per atom, 6.36 g/cm³", "Neighbours: Ag1 has 4 O at 2.36 Å and 4 Ag (2 at 3.12 and 2 at 3.17 Å) [AgO₄ square, angles 82 to 98°]. Ag2 has 4 O (2 at 2.15 to 2.17 and 2 at 2.46 to 2.52 Å, the nearest two 179° apart), 3 Ag (1 at 2.86, 1 at 3.12 and 1 at 3.17 Å) and 1 V at 3.17 Å. V has 4 O (2 at 1.72 and 2 at 1.73 Å) [VO₄ tetrahedron]. O1 has 1 V at 1.72 Å and 3 Ag (1 at 2.17, 1 at 2.36 and 1 at 2.52 Å). O2 has 1 V at 1.73 Å and 3 Ag (1 at 2.15, 1 at 2.36 and 1 at 2.46 Å).", "Formation energy: −1.267 eV per atom, from fcc Ag (space group Fm-3m), bcc V (space group Im-3m, ferromagnetic in SCAN, unlike the real metal) and O₂ molecules.", "Magnetism: no moments. No lower state came from starting with parallel or opposed spins.", "Band gap (SCAN): 1.10 eV, indirect, from a point near k = (0, 0.59, 0) to a point near k = (0, 0.13, 0). The least direct gap is 1.41 eV, at a point near k = (0, 0.31, 0). Here k is in the reciprocal axes of the conventional cell."]}, "run_times": {"this_calculation": ["VASP, SCAN single point, 2 runs (16 atoms, 24 k-points, light settings): 3.0 min and 6.5 min (spin-polarised) on 4 vCPUs (Intel Xeon).", "VASP, SCAN single point, 2 runs (16 atoms): 2.8 min (24 k-points, spin-polarised, light settings) and 6.4 min (108 k-points) on 16 vCPUs.", "The learned potential PET-OMat, finite-difference Hessian to precondition DFT's relaxation (16 atoms): 11 s on 4 vCPUs (Intel Xeon).", "VASP, SCAN relaxation (16 atoms, 24 k-points, 6 steps): 11 min on 16 vCPUs (Intel Xeon).", "VASP, SCAN single point with band energies (16 atoms, 50 k-points, bands at 140 k-points): 20 min on 16 vCPUs (AMD EPYC).", "Together these used 11 vCPU-hours."]}}